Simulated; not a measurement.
{"formula": "YSbBr6", "space_group": "C2", "property": "Bader charges", "method": {"name": "r²SCAN+rVV10, with Bader's analysis of the density", "program": "our DFT code", "known_error": "In our tests on over 100 crystals, our DFT code's and VASP's mean charges of an element differed by 0.01 e in the median, and by about 0.3 e at most, in perchlorates, where our DFT code's match a calculation with all the electrons."}, "notes": ["A Bader charge is not an oxidation state: in a salt it's usually smaller, and in an alloy it also counts how the atoms share the space.", "Our own script averages the atoms' charges, and gives any maximum of the density on a bond between two like atoms of a non-metal or metalloid to those atoms.", "The values leave out spin–orbit coupling.", "The remaining notes are on the crystal's structure and ground state.", "The gap of a halide in r²SCAN+rVV10 is typically 25 to 35% too narrow, by our tests.", "With spin–orbit coupling a gap in r²SCAN+rVV10 is usually too narrow, so it needn't be nearer the real one than the gap without."], "structure": {"cell": {"a": 7.051, "b": 12.199, "c": 6.752, "beta": 110.18}, "sites": [["Y", "2a", 0, 0, 0], ["Sb", "2a", 0, 0.3328, 0], ["Br", "4c", 0.236, 0.1654, 0.2552], ["Br", "4c", 0.2452, 0.995, 0.7507], ["Br", "4c", 0.2468, 0.3388, 0.7505]], "relaxed_in": "r²SCAN+rVV10", "starting_structure": "a calculated one from the Open Quantum Materials Database"}, "values": {"mean_charges_e": {"Y": 2.08, "Sb": 1.43, "Br": -0.58}, "mean_basin_volumes_Å3": {"Y": 14.7, "Sb": 20.1, "Br": 39.1}}, "ground_state": {"method": "r²SCAN+rVV10", "program": "our DFT code", "energy_above_hull_meV_per_atom": 9, "magnetic_order": "none"}, "run_times": {"this_property": ["Our DFT code, r²SCAN+rVV10 single point with Bader charges (8 atoms, 135 k-points): 50 s on 4 vCPUs (Intel Xeon)."]}}